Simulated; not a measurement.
{"formula": "NaBiCoCl6", "space_group": "P-31c", "property": "band gap", "method": {"name": "HSE06, without phonons or spin–orbit coupling, but for the values that name the coupling", "program": "dft", "known_error": "In our tests on 44 magnetic insulators of 3d metals, HSE06 missed the measured gap, mostly an edge of absorption, by 0.7 eV on average, and was usually too wide."}, "notes": ["HSE06's band edges were sought on its k-mesh, at points where the ground state's bands lie at or near their edges, and where its own levels pointed to a narrower gap. So a place that symmetry doesn't fix is usually taken from those bands, and is only rough.", "Excitations within a partly filled d shell can absorb light far below this gap.", "That is with the moments along c, and is only an estimate, since a magnet's band edges may be other states in the two methods.", "Coordinates of k are in the reciprocal axes of the conventional cell.", "The remaining notes are on the crystal's structure and ground state.", "r²SCAN+U+rVV10 can choose the wrong magnetic order, or give one to a crystal that really has none."], "caution": "The crystal's structure or ground state is in some doubt; see the notes after the results.", "values": {"band_gap_eV": 4.09, "gap_type": "indirect, but nearly direct", "valence_top_at": "M", "conduction_bottom_at": "near k = (0.33, 0.33, 0.17)", "least_direct_gap_eV": 4.1, "least_direct_gap_at": "M", "band_gap_with_spin_orbit_eV": 3.93, "sizes_of_the_largest_moments_within_atomic_spheres_μB": {"Co": 2.7}}, "structure": {"cell": {"a": 6.632, "c": 11.88}, "sites": [["Na", "2b", 0, 0, 0], ["Bi", "2c", "1/3", "2/3", 0.25], ["Co", "2d", "2/3", "1/3", 0.25], ["Cl", "12i", 0.0297, 0.366, 0.6296]], "relaxed_in": "r²SCAN+U+rVV10 (U = 2.3 eV on Co)", "starting_structure": "a calculated one from the Alexandria database"}, "ground_state": {"method": "r²SCAN+U+rVV10", "program": "dft", "energy_above_hull_meV_per_atom": 13, "band_gap_eV": 3.14, "band_gap_with_spin_orbit_eV": 2.98, "magnetic_order": "antiferromagnetic", "kind_of_order_is_decided_in_this_method": false}, "notes_on_the_results": {"notes": ["The gap with spin–orbit coupling is HSE06's, less the 0.16 eV that the coupling takes from the gap in r²SCAN+U+rVV10 on this structure.", "The remaining notes are on the crystal's structure and ground state.", "The magnetic order is undecided, since the lowest states are too close to rank with confidence."]}, "run_times": {"this_property": ["HSE06 single point with band energies (18 atoms, 18 k-points, bands at 5 k-points, spin-polarised): 1.9 min on 16 vCPUs (AMD EPYC)."]}}